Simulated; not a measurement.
{"formula": "CuSbF7", "space_group": "Imma", "property": "lattice thermal conductivity", "of": {"temperature_K": 300}, "method": {"name": "the phonons' Boltzmann equation with three-phonon, four-phonon and isotope scattering but none by spins, and wave-like tunnelling between branches, on forces from r²SCAN", "program": "The DFT code, phono3py 4.13 and FourPhonon 1.3, with our own scripts for the force constants", "known_error": "In our tests near 300 K, some in PBEsol, crystals that were too anharmonic for this method or had imaginary modes came out at 0.3 to 4 times the measured value."}, "notes": ["The crystal is taken as perfectly ordered, and any mixing of its elements on one kind of site, as in a solid solution, would usually lower the conductivity, and greatly if their masses differ widely.", "The forces are those of the antiferromagnetic state that was calculated, at 0 K. Heat that the spins carry is left out, and so is their scattering of phonons. That scattering would lower the lattice's part, above all where the spins are disordered. In our test at 300 K, MnF₂, MnO and MnTe, and NiO and Fe₂O₃ with a U, came out at 0.7 to 1.4 times their measured conductivities, but Cr₂O₃ at 3.4 times.", "An element's sites are numbered in the order in which the structure lists them.", "Wavevectors q are in the reciprocal axes of the conventional cell. After ≡ comes the shortest equivalent one.", "The values leave out spin–orbit coupling.", "The remaining notes are on the crystal's structure and ground state.", "r²SCAN can choose the wrong magnetic order, or give one to a crystal that really has none."], "caution": "Some of these results are doubtful; see the notes after them.", "values": {"conductivity_W_per_m_K": null}, "structure": {"cell": {"a": 7.037, "b": 11.233, "c": 7.137}, "sites": [["Cu", "4c", 0.25, 0.25, 0.25], ["Sb", "4a", 0, 0, 0], ["F", "4e", 0, 0.25, 0.3262], ["F", "8h", 0, 0.0389, 0.7464], ["F", "16j", 0.1912, 0.1182, 0.0459]], "relaxed_in": "r²SCAN", "starting_structure": "a guess, made by putting other elements into another crystal's structure, and relaxing or resizing it with learned potentials"}, "ground_state": {"method": "r²SCAN", "program": "dft", "energy_above_hull_meV_per_atom": 0, "magnetic_order": "antiferromagnetic"}, "notes_on_the_results": {"notes": ["The conductivity isn't settled, since at 300 K the calculated widths of its phonons are on average 16.8% of their frequencies, counting none as over 100%, and we trust this perturbation theory only up to 8%. Without four-phonon scattering, whose calculated rates are unsure once they are so high, the mean width would be 4.6%. The fitted force constants give no imaginary phonon.", "The solution itself came to 0.80 W/(m K), as a mean over directions. That and the figures below may be far off, and count as no values. In our tests, crystals that were too anharmonic mostly came out at 0.4 to 0.9 times their measured conductivities, but CuI at 4 times. The force constants were fitted to the forces in 78 randomly displaced supercells, with Born charges found by perturbation theory with PBEsol+U, on the crystal as relaxed in that, with a U of 7 eV on Cu.", "By direction, the solution came to 0.95 W/(m K) along a, 0.82 along b and 0.62 along c.", "The heat capacity is 2.17 MJ/(m³ K). In displacements as large as classical thermal motion's, the cubic forces are 18% of the harmonic ones. The strongest bonds set that figure, which says little of a loosely held atom. Over all the modes, most of which carry little heat, the phonons' widths are on average 16.8% of their frequencies, and would be 4.6% without four-phonon scattering. Four-phonon collisions make 37% of the scattering of those that carry the heat.", "Half of the heat is carried by phonons below 137 cm⁻¹, and nine tenths below 494, in a spectrum that reaches 722 and whose widest gap runs from 416 to 481. Half is carried by free paths of over 0.92 nm, in modes that hold 4.0% of the heat capacity. Half is carried by phonons that are faster than 1.6 km/s, and half by those that live longer than 0.47 ps. These medians follow whichever modes still carry the heat, so more scattering can raise them.", "By frequency, in steps of 100 cm⁻¹ from zero, the shares of the heat are 44, 16, 15, 13, 3 and 6%, with 3% above 600. By branch, counted from the lowest at each wavevector, the first 6 carry 10, 21, 8, 1, 0 and 0%, and the other 48 together 59%.", "These are the 8 modes with the largest shares of the heat on this mesh of 490 wavevectors, each with its number of equivalent wavevectors, its frequency, speed and lifetime, and their joint share: branch 2 at q = (1/7, 1/5, 0), ×4, 21 cm⁻¹, 2.3 km/s, 9.6 ps, 3.1%; branch 2 at q = (1/7, 1/5, 1/7), ×8, 24 cm⁻¹, 2.0 km/s, 5.8 ps, 2.6%; branch 2 at q = (0, 1/5, 0), ×2, 11 cm⁻¹, 2.0 km/s, 15 ps, 1.8%; branch 3 at q = (1/7, 0, 1/7), ×4, 33 cm⁻¹, 3.6 km/s, 2.2 ps, 1.8%; branch 3 at q = (1/7, 0, 0), ×2, 31 cm⁻¹, 4.0 km/s, 2.8 ps, 1.7%; branch 2 at q = (1/7, 0, 0), ×2, 12 cm⁻¹, 1.7 km/s, 11 ps, 1.2%; branch 2 at q = (1/7, 2/5, 1/7), ×8, 31 cm⁻¹, 1.7 km/s, 4.1 ps, 1.1%; branch 3 at q = (1/7, 1/5, 0), ×4, 34 cm⁻¹, 3.2 km/s, 1.8 ps, 1.1%. The modes nearest Γ also stand for the longer waves that the mesh misses, so their shares, and those of the lowest frequencies, depend on the mesh. The four-phonon rates are sampled at random, so the lifetime and share of a mode that is scattered mostly that way can be far off.", "It would be 53% higher without four-phonon scattering, the same with one isotope of each element, and 1% lower by relaxation times, which treat every collision as resisting the flow. Tunnelling between modes gives 61% of it, or 0.48 W/(m K), which is left out of the shares of the heat above. Our own correction for the longest sound waves, which phono3py's mesh samples poorly, gives 3% of the conductivity. In grains of 100 nm, whose walls scatter every phonon, it is 0.79 W/(m K), or 99% as much. That includes 0.49 W/(m K) of tunnelling, which was calculated again with the walls' scattering added to the modes' widths. Of the heat in those grains, tunnelling aside, half is carried below 152 cm⁻¹ and nine tenths below 503, and the lowest three branches carry 37%. With tunnelling, the conductivity within such a grain is 0.94 W/(m K) along a, 0.80 along b and 0.62 along c. Tunnelling isn't calculated again for the mean values without four-phonon scattering and with one isotope of each element, but is held at 0.48 W/(m K).", "By the fitted force constants, the lowest optical mode at Γ is 48 cm⁻¹, with 100% of its kinetic energy on F (63% on F3 and 37% on F2); and the lowest mode of the waves that double the cell, at the zone-boundary point q = (0, 0, 1) ≡ (0, 1, 0), is 18 cm⁻¹, with 54% of its kinetic energy on Sb and 46% on F (30% on F3 and 16% on F2). Under 40 cm⁻¹ the fit can be off by tens of cm⁻¹, and can hide a weak instability. A mode can be low because its atoms are heavy, so these shares needn't show which atom is held most loosely.", "At 300 K its phonons are strongly damped. Heat then also shifts their frequencies, which is left out, and can change the value by a third or more.", "A separate calculation of its harmonic spectrum, by frozen waves, found no imaginary mode at its own wavevectors.", "The remaining notes are on the crystal's structure and ground state.", "Without a U, the gap in r²SCAN of a compound with moments on an open d shell can be several times too narrow."]}, "run_times": {"this_property": ["Drawing of randomly displaced supercells: 2 s on 4 vCPUs (AMD EPYC).", "r²SCAN single point, 82 runs (spin-polarised): from 17 s (54 atoms, 9 k-points) to 1.7 min (90 atoms, 12 k-points) on 16 vCPUs, summing to 49 min.", "PBEsol+U single point, 4 runs (18 atoms, spin-polarised): from 11 s (3×3×3 k-mesh, light settings) to 14 s (32 k-points) on 4 vCPUs (AMD EPYC), summing to 50 s.", "PBEsol+U single point (18 atoms, 144 k-points, spin-polarised): 14 s on 16 vCPUs (AMD EPYC).", "PBEsol+U search for the lowest filling of the orbitals, 2 runs (18 atoms, 2×2×2 k-mesh, spin-polarised, light settings): 10 to 19 s each on 4 vCPUs (AMD EPYC).", "PBEsol+U relaxation, 2 runs (18 atoms, 32 k-points, spin-polarised): 15 s (2 steps) and 24 s (8 steps) on 16 vCPUs.", "PBEsol+U single point with band energies, 2 runs (18 atoms, 144 k-points, spin-polarised): 21 s (bands at 44 k-points) and 26 s (bands at 79 k-points) on 16 vCPUs (AMD EPYC).", "PBEsol+U DFPT permittivity and Born charges with their ground state (18 atoms, 32 k-points, further k-points of its own for the field's response, spin-polarised): 36 s on 16 vCPUs (AMD EPYC).", "phono3py and FourPhonon, phonon Boltzmann transport with three-phonon scattering and randomly sampled four-phonon processes, after a fit of force constants to given forces (18 atoms, 490 three-phonon q-points): 5.6 min on 16 vCPUs (AMD EPYC).", "Together these used 15 vCPU-hours."]}}